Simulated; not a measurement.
{"formula": "Ag2CuCoF6", "space_group": "P2_1/c", "property": "band gap", "method": {"name": "HSE06, without phonons or spin–orbit coupling", "program": "dft", "known_error": "In our tests on 44 magnetic insulators of 3d metals, HSE06 missed the measured gap, mostly an edge of absorption, by 0.7 eV on average, and was usually too wide."}, "notes": ["The least direct gap is taken within one spin.", "HSE06 can hold up moments and open a false gap in a compound that is really a metal, as many with one d electron or a mixed valence are.", "Excitations within a partly filled d shell can absorb light far below this gap.", "Coordinates of k are in the reciprocal axes of the conventional cell.", "The remaining notes are on the crystal's structure and ground state.", "r²SCAN+U can choose the wrong magnetic order, or give one to a crystal that really has none."], "structure": {"cell": {"a": 5.668, "b": 5.71, "c": 9.491, "beta": 126.08}, "sites": [["Ag", "4e", 0.2599, 0.036, 0.7512], ["Cu", "2a", 0, 0, 0], ["Co", "2d", 0.5, 0, 0.5], ["F", "4e", 0.1586, 0.0169, 0.2391], ["F", "4e", 0.2661, 0.7063, 0.0463], ["F", "4e", 0.3253, 0.2158, 0.0374]], "relaxed_in": "r²SCAN+U (U = 2.3 eV on Co)", "starting_structure": "a calculated one from the Alexandria database"}, "values": {"band_gap_eV": 3.02, "gap_type": "between opposite spins", "valence_top_at": "zone-boundary point k = (0.5, 0.5, −0.5)", "conduction_bottom_at": "Γ", "least_direct_gap_eV": 3.16, "least_direct_gap_at": "Γ", "sizes_of_the_largest_moments_within_atomic_spheres_μB": {"Co": 2.63, "Cu": 0.82}}, "ground_state": {"method": "r²SCAN+U", "program": "dft", "energy_above_hull_meV_per_atom": 15, "band_gap_eV": 0.55, "magnetic_order": "ferrimagnetic"}, "notes_on_the_results": {"notes": ["The valence top is in the minority spin, and the conduction bottom in the other."]}, "run_times": {"this_property": ["HSE06 single point with band energies (20 atoms, 36 k-points, bands at 6 k-points, spin-polarised): 1.7 min on 16 vCPUs (AMD EPYC)."]}}